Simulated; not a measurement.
{"material": "amorphous Ti₀.₇Ta₀.₃O₂.₁₅ on 4H-SiC", "family": "amorphous insulators on GaN and silicon carbide", "design": {"channel": "4H-SiC", "host": "Ti", "guest": "Ta", "share": 0.3, "nitrogen": 0}, "what": "one cell of amorphous Ti₀.₇Ta₀.₃O₂.₁₅", "formula": "Ta10Ti23O71", "method": "Quenched from the melt with the learned potential PET-MAD, which also gave the vibrations, and relaxed with its cell in r²SCAN (our DFT code). The gap with vibrations is from one snapshot, so its difference from the gap at rest is noisy. A gap is at Γ. It passes over one filled level for every 20 anions, and up to as many empty ones that are spread over fewer than ten atoms. The number of empty levels that are passed over is 1 in r²SCAN, 1 in HSE06, and in dielectric-dependent PBE0 1 at rest and 2 in the snapshot. So those four gaps may not all end on the same level. With 1 empty level passed over in each, and the same filled ones, the gaps would be 3.40, 4.56, 5.09 and 4.86 eV. Our DFT code is version 0.2.0, and VASP is version 6.6.1, in our patched build r10. PET-MAD gives forces in two ways, as the gradient of its energy and by a quicker direct prediction, which needn't agree with it. This cell was quenched with the gradient, and the glasses in the method's own check against measurements with the direct forces. The optical permittivity is from r²SCAN in VASP.", "check_against_measurements": {"summary": "Barriers for holes were compared with 18 photoemission values from three groups, mostly of simple oxides on GaN. A change of insulator within one group's values was 0.63 eV off, against 1.03 eV for predicting no change, but among the metal oxides alone it was hardly better than predicting no change. Barriers for electrons failed the same check (1.6 eV off, no better than no change), and oxynitrides, the interface's own dipole and the other properties are unchecked.", "properties": {"barrier for holes": {"bar": "missed, with an error in a change of 0.63 eV, where 0.5 was allowed and predicting no change gives 1.03", "least_change_taken_as_resolved": "0.65 eV"}}, "failed": {"barrier for electrons": "an error in a change of 1.63 eV, against a bar of 0.50 and 1.60 for predicting no change"}}, "known_limit": "Against 12 measured cases on GaN and SiC, ten of this method's conduction edges were within about 0.8 eV, as often high as low. MgO's was about 3 eV too low, and that of an oxide of Al and Ti 1.5 eV too high. So a change in the barrier for electrons between insulators was no better than predicting none.", "caveats": ["By our own rule, a cell is partly crystallised if its cations' strongest Bragg peak is over half a perfect crystal's. Glassy ones have 0.15 to 0.4 of it, and some lie between.", "The hybrid's gaps of these glasses can miss those of real films by about 2 eV either way. Silica's is 9.9 eV against a measured 8.9 (Afanas'ev and Stesmans, 2000), and MgO's barriers on GaN are 2.3 eV for holes and 0.1 for electrons, against a measured 1.2 and 2.8 (Supardan and colleagues, 2019)."], "quench_ps": 13.8, "partly_crystallised": false, "density_g_cm3": 4.507, "optical_permittivity_zz": 4.441, "gap_ev": {"r2scan": 3.396, "hse06": 4.561, "dielectric_dependent_pbe0": 5.093, "dielectric_dependent_pbe0_with_vibrations": 4.921}, "cations": {"Ta": {"anions_around": 5.5, "median_bond_angstrom": 1.953}, "Ti": {"anions_around": 5.304, "median_bond_angstrom": 1.906}}, "largest_force_left_ev_angstrom": 0.033, "structure_from_learned_potential": {"lattice_angstrom": [[11.526, 0.0, 0.0], [0.0, 11.526, 0.0], [0.0, 0.0, 11.526]], "sites_fractional": [["O", 0.8364, 0.3196, 0.8651], ["O", 0.4921, 0.3248, 0.1493], ["O", 0.5736, 0.5829, 0.4987], ["O", 0.3404, 0.7831, 0.2215], ["O", 0.9936, 0.6953, 0.0222], ["O", 0.8648, 0.2252, 0.0578], ["O", 0.5575, 0.9077, 0.1695], ["O", 0.5105, 0.0875, 0.0204], ["Ti", 0.5285, 0.6444, 0.6507], ["O", 0.6855, 0.8894, 0.3981], ["Ti", 0.3899, 0.4915, 0.0955], ["O", 0.7584, 0.7183, 0.9178], ["O", 0.1009, 0.4374, 0.983], ["Ti", 0.1298, 0.5879, 0.0215], ["Ti", 0.1698, 0.2842, 0.9972], ["O", 0.1496, 0.8612, 0.0576], ["Ta", 0.1079, 0.0137, 0.4867], ["O", 0.1362, 0.6095, 0.8583], ["O", 0.7453, 0.4841, 0.608], ["O", 0.7639, 0.1063, 0.4322], ["Ta", 0.8629, 0.238, 0.4667], ["Ti", 0.4945, 0.7646, 0.1949], ["Ti", 0.4594, 0.5553, 0.3426], ["O", 0.9987, 0.8848, 0.5161], ["O", 0.275, 0.4091, 0.8036], ["O", 0.0492, 0.7829, 0.246], ["Ti", 0.9365, 0.2654, 0.7585], ["O", 0.6178, 0.9072, 0.8761], ["O", 0.4146, 0.7376, 0.6184], ["O", 0.0649, 0.6018, 0.4058], ["Ta", 0.9804, 0.8653, 0.1036], ["O", 0.5923, 0.1516, 0.2841], ["O", 0.8335, 0.7928, 0.1374], ["O", 0.0992, 0.2508, 0.6378], ["O", 0.3147, 0.3415, 0.5545], ["O", 0.8443, 0.25, 0.6308], ["Ta", 0.4553, 0.2424, 0.0037], ["O", 0.5457, 0.7197, 0.3452], ["O", 0.2118, 0.1438, 0.4426], ["Ta", 0.9438, 0.1525, 0.1766], ["O", 0.7387, 0.5201, 0.0032], ["O", 0.5412, 0.3438, 0.6264], ["O", 0.0215, 0.9993, 0.1931], ["Ti", 0.6026, 0.6182, 0.9521], ["Ti", 0.8441, 0.6534, 0.0583], ["Ta", 0.3878, 0.3378, 0.7056], ["Ta", 0.2496, 0.9915, 0.9978], ["O", 0.3128, 0.5919, 0.4325], ["O", 0.8199, 0.6825, 0.3912], ["O", 0.9238, 0.2471, 0.3003], ["Ti", 0.7064, 0.8053, 0.7957], ["O", 0.8065, 0.0516, 0.2064], ["Ti", 0.9603, 0.9576, 0.8177], ["Ti", 0.6967, 0.0347, 0.3141], ["O", 0.1867, 0.75, 0.5919], ["O", 0.1489, 0.3756, 0.3721], ["O", 0.4609, 0.2858, 0.8487], ["O", 0.0992, 0.2595, 0.856], ["O", 0.627, 0.2752, 0.9776], ["O", 0.1697, 0.5214, 0.6419], ["O", 0.5044, 0.5859, 0.1914], ["O", 0.9314, 0.951, 0.974], ["Ti", 0.2112, 0.8774, 0.2313], ["Ta", 0.6823, 0.74, 0.4488], ["O", 0.9873, 0.124, 0.4738], ["O", 0.6672, 0.7546, 0.6162], ["O", 0.5415, 0.7412, 0.0345], ["O", 0.5802, 0.6642, 0.8018], ["O", 0.822, 0.8997, 0.7581], ["Ta", 0.7588, 0.3471, 0.0125], ["Ti", 0.1808, 0.2826, 0.4996], ["O", 0.7121, 0.3214, 0.4242], ["O", 0.2957, 0.1562, 0.9826], ["O", 0.1637, 0.0142, 0.6362], ["O", 0.091, 0.2116, 0.1078], ["O", 0.38, 0.9096, 0.9537], ["O", 0.0388, 0.835, 0.7625], ["Ti", 0.9029, 0.4934, 0.6019], ["O", 0.9695, 0.1045, 0.7613], ["O", 0.9771, 0.4312, 0.733], ["Ti", 0.9683, 0.653, 0.2975], ["O", 0.879, 0.5726, 0.1869], ["Ti", 0.5316, 0.9317, 0.0052], ["O", 0.3326, 0.4864, 0.2547], ["O", 0.527, 0.4165, 0.3717], ["O", 0.7218, 0.3536, 0.1795], ["O", 0.2693, 0.007, 0.1639], ["O", 0.9374, 0.6467, 0.6143], ["Ti", 0.1821, 0.5162, 0.324], ["Ti", 0.1632, 0.1381, 0.7425], ["Ti", 0.6278, 0.4172, 0.5218], ["Ti", 0.605, 0.3062, 0.2677], ["O", 0.2852, 0.5967, 0.0479], ["Ta", 0.2846, 0.6219, 0.5902], ["O", 0.412, 0.5277, 0.6695], ["O", 0.9352, 0.3957, 0.4836], ["O", 0.4996, 0.5057, 0.9743], ["O", 0.1045, 0.5622, 0.1937], ["O", 0.1472, 0.02, 0.8723], ["Ti", 0.1296, 0.4689, 0.7959], ["O", 0.3088, 0.1872, 0.7208], ["Ti", 0.0326, 0.773, 0.6197], ["O", 0.317, 0.3563, 0.0367], ["O", 0.1936, 0.9202, 0.3789]]}, "structure_after_r2scan": {"lattice_angstrom": [[11.404, 0.115, 0.459], [0.115, 11.085, -0.021], [0.459, -0.021, 11.814]], "sites_fractional": [["O", 0.8523, 0.3371, 0.8854], ["O", 0.4701, 0.3067, 0.1521], ["O", 0.5768, 0.5855, 0.4845], ["O", 0.3314, 0.7808, 0.2366], ["O", 0.9929, 0.685, 0.0071], ["O", 0.8477, 0.204, 0.0691], ["O", 0.5386, 0.9139, 0.1544], ["O", 0.496, 0.0859, 0.0041], ["Ti", 0.5519, 0.6156, 0.6608], ["O", 0.6719, 0.9012, 0.4189], ["Ti", 0.3817, 0.4914, 0.1183], ["O", 0.764, 0.6987, 0.9044], ["O", 0.1161, 0.4757, 0.9522], ["Ti", 0.1592, 0.6369, 0.9885], ["Ti", 0.1628, 0.3082, 0.9911], ["O", 0.1579, 0.8314, 0.0412], ["Ta", 0.1062, 0.9953, 0.4941], ["O", 0.2019, 0.653, 0.8461], ["O", 0.7037, 0.4881, 0.6312], ["O", 0.7821, 0.1217, 0.4754], ["Ta", 0.8817, 0.26, 0.4708], ["Ti", 0.4897, 0.769, 0.1988], ["Ti", 0.4653, 0.5597, 0.3521], ["O", 0.9808, 0.8759, 0.52], ["O", 0.2643, 0.4143, 0.7582], ["O", 0.0343, 0.7769, 0.2227], ["Ti", 0.9525, 0.272, 0.768], ["O", 0.6299, 0.8993, 0.8713], ["O", 0.4237, 0.7239, 0.6463], ["O", 0.0705, 0.6412, 0.4302], ["Ta", 0.9749, 0.8598, 0.0707], ["O", 0.5971, 0.1454, 0.3139], ["O", 0.8221, 0.7999, 0.1124], ["O", 0.1051, 0.25, 0.6537], ["O", 0.3232, 0.3289, 0.5484], ["O", 0.8654, 0.2915, 0.6401], ["Ta", 0.4463, 0.2478, 0.9925], ["O", 0.5468, 0.7289, 0.3401], ["O", 0.2406, 0.1009, 0.4811], ["Ta", 0.9441, 0.1583, 0.1785], ["O", 0.7308, 0.5162, 0.0218], ["O", 0.5464, 0.2714, 0.6022], ["O", 0.0287, 0.0106, 0.1289], ["Ti", 0.6019, 0.609, 0.955], ["Ti", 0.8408, 0.6438, 0.0588], ["Ta", 0.401, 0.3112, 0.6874], ["Ta", 0.2518, 0.987, 0.9857], ["O", 0.325, 0.6103, 0.4443], ["O", 0.8207, 0.6867, 0.3903], ["O", 0.9299, 0.2568, 0.3086], ["Ti", 0.72, 0.7904, 0.7868], ["O", 0.8313, 0.0449, 0.2509], ["Ti", 0.9785, 0.9375, 0.7751], ["Ti", 0.7151, 0.0495, 0.3628], ["O", 0.2089, 0.8311, 0.5335], ["O", 0.1444, 0.368, 0.4137], ["O", 0.4515, 0.2923, 0.8404], ["O", 0.0999, 0.2517, 0.8645], ["O", 0.622, 0.274, 0.9699], ["O", 0.1609, 0.6045, 0.6374], ["O", 0.5028, 0.5811, 0.1985], ["O", 0.9444, 0.915, 0.9311], ["Ti", 0.196, 0.8661, 0.2149], ["Ta", 0.6766, 0.7374, 0.4509], ["O", 0.015, 0.141, 0.4807], ["O", 0.6692, 0.7458, 0.6143], ["O", 0.5377, 0.7369, 0.0354], ["O", 0.5829, 0.6508, 0.806], ["O", 0.8336, 0.8897, 0.7377], ["Ta", 0.7507, 0.3385, 0.0198], ["Ti", 0.1924, 0.2546, 0.5156], ["O", 0.7282, 0.3383, 0.4411], ["O", 0.2838, 0.1605, 0.9739], ["O", 0.1094, 0.0064, 0.6609], ["O", 0.0766, 0.254, 0.1098], ["O", 0.383, 0.8982, 0.9352], ["O", 0.0467, 0.7943, 0.7242], ["Ti", 0.8718, 0.4813, 0.6259], ["O", 0.9512, 0.1118, 0.7811], ["O", 0.9957, 0.4536, 0.7352], ["Ti", 0.9737, 0.6457, 0.2986], ["O", 0.8773, 0.5787, 0.1878], ["Ti", 0.5288, 0.9229, 0.9944], ["O", 0.3269, 0.4849, 0.2764], ["O", 0.5199, 0.4048, 0.3807], ["O", 0.7024, 0.3466, 0.1851], ["O", 0.2643, 0.995, 0.1452], ["O", 0.8955, 0.6441, 0.6257], ["Ti", 0.1787, 0.5144, 0.362], ["Ti", 0.1643, 0.1281, 0.754], ["Ti", 0.6111, 0.4023, 0.5276], ["Ti", 0.5748, 0.2955, 0.2626], ["O", 0.2838, 0.6062, 0.0738], ["Ta", 0.2855, 0.6971, 0.5781], ["O", 0.4701, 0.4788, 0.6583], ["O", 0.9209, 0.436, 0.4858], ["O", 0.4995, 0.493, 0.9912], ["O", 0.0894, 0.5327, 0.2459], ["O", 0.1508, 0.0021, 0.8673], ["Ti", 0.1407, 0.5068, 0.7818], ["O", 0.3153, 0.1603, 0.7164], ["Ti", 0.0217, 0.7342, 0.584], ["O", 0.3088, 0.366, 0.0366], ["O", 0.1421, 0.9402, 0.3422]]}, "run_times": ["r²SCAN and HSE06 on the channel's crystal in our DFT code (8 atoms): 8 s on 16 vCPUs (Intel Xeon).", "melt and quench of the insulator on the channel with PET-MAD, 10 runs (284 atoms): 1,342 to 14,908 s each on 16 vCPUs (AMD EPYC).", "r²SCAN relaxation of the stack in our DFT code, 10 runs (380 atoms): 251 to 681 s each on 16 vCPUs (AMD EPYC, Intel Xeon).", "melt, quench and vibrations of the glass with PET-MAD, on its energy's gradient, 6 runs (104 atoms): 3,385 to 3,578 s each on 4 vCPUs (AMD EPYC).", "r²SCAN relaxation of the glass in our DFT code, 6 runs (104 atoms): 181 to 881 s each on 16 vCPUs (AMD EPYC, Intel Xeon).", "levels of the glass in our DFT code, once with HSE06 and twice with dielectric-dependent PBE0, 6 runs (104 atoms): 277 to 481 s each on 16 vCPUs (AMD EPYC, Intel Xeon)."]}